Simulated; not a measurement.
{"material": "amorphous SiO₂/largely crystalline HfO₂ with an oxide layer of 50% Ce and 50% Po", "family": "dipole layers between amorphous silica and largely crystalline hafnia", "design": {"dopant": "Ce", "codopant": "Po", "share": 50}, "added_cations_1e14_per_cm2": {"Ce": 3.63, "Po": 3.63}, "method": "Learned potentials made this structure. NEP89 quenched the two films, and PET-MAD relaxed them, and then, with every mass set to 25 u, melted the middle of the stack at 5000 K, held it at 3200 K for 4.5 ps, cooled it to 1400 K in 9 ps and then to 100 K, and relaxed it. r²SCAN at 500 eV (PAW, Γ point, dipole correction) then relaxed it for up to 12 steps, towards 0.12 eV/Å. Atoms tagged 0 stayed where the potentials put them, and those tagged 2 moved as one body. The undoped stacks' and crystalline oxides' values were calculated beforehand in the DFT code, with the same PAW files. A threshold shift is the vacuum step of a blank, which is the same stack with a layer of HfO₂, less this stack's.", "check_against_measurements": "This method missed its check: for six elements, differences between mean shifts were 0.32 V off, where 0.25 was allowed and predicting no change gives 0.44. That supports a large change's direction, and not its size. The other quantities are unchecked. No measured shift was compared for Ce. No measured shift was compared for Po.", "limits": "There is no silicon channel, gate metal or fixed charge, and the layer was put at the interface by hand. The potentials have no explicit long-range electrostatics. PET-MAD's energies favour large dipoles more than r²SCAN's do, so it probably exaggerates differences between layers. The slab's free faces can set its gap. The melt's height is fixed by an assumed volume for each oxide, which the added thickness mostly repeats.", "note": "This is one small glass. Its step scatters from glass to glass by 0.6 to 1.2 V, depending on the layer, so only the mean of many is a prediction. A state's shares are as the DFT code divides it among the atoms, and another division would give other shares.", "zero_of_the_shifts": "The blank only adds HfO₂ to HfO₂, which should shift nothing, yet its vacuum step lies 0.26 ± 0.05 V from that of the stack with no layer, for an unknown cause. So the zero of these shifts is unsure by about that much, and those from the blank were mostly more negative than the measured ones.", "threshold_shift_of_all_cells_V": {"mean": -0.741, "standard_error": 0.06, "cells": 122, "mean_from_the_stack_with_no_layer": -0.474}, "r2SCAN": {"vacuum_step_hafnia_less_silica_eV": -1.148, "slab_gap_eV": 1.233, "highest_filled_state_shares": {"Si": 0.0, "O": 0.95, "Hf": 0.05, "Po": 0.0, "Ce": 0.0}, "lowest_empty_state_shares": {"Si": 0.0, "O": 0.04, "Hf": 0.0, "Po": 0.0, "Ce": 0.96}, "threshold_shift_V": -0.478, "largest_force_left_eV_per_angstrom": 0.832, "dopants": {"Ce": {"effective_coordination_number": 5.13, "oxygen_bond_angstrom": 2.239, "share_of_its_oxygens_on_Si": 0.26, "share_of_its_oxygens_on_Hf": 0.58}, "Po": {"effective_coordination_number": 3.71, "oxygen_bond_angstrom": 2.067, "share_of_its_oxygens_on_Si": 0.42, "share_of_its_oxygens_on_Hf": 0.17}}, "Si_O_Si_bridges": 43, "oxygens_on_one_Si": 10, "O_O_bonds": 0}, "structure_from_the_learned_potentials": {"cell_angstrom": [10.5, 10.5, 30.0], "elements": "Si Si O O Si O O Si O Si Si Si O O O O Si Si O O O O Si O O O O O Si O Si O O O O O Si O Si O Si O O O O O O O O O Si O Si Si Si Si O Si O O O O O Si Si O O O O O O Si O O O O O O Hf O O O O O Hf O O Hf O Hf O O Hf O O O Hf Hf O Hf Hf O O Hf O O O O Hf Hf O Hf Hf Hf O O O O Hf O O O O O O O Hf O Hf Hf O O Hf O O O O Hf Hf Hf O Hf O O O O Po O O O O Ce O O O O O O O O O Po Ce O Ce Po Po Ce", "tags": "100111101110010111010010101001011010100111000111111010001110000100111010112212212112222221111121121222211212222121211112221111112122212121211122111111111111111111111111", "positions_angstrom": [[7.819, 2.154, 12.169], [10.06, 7.42, 6.53], [2.42, 7.739, 7.668], [3.796, 7.922, 9.925], [0.521, 1.027, 15.85], [0.568, 3.397, 9.711], [6.164, 6.578, 9.795], [6.4, 3.985, 7.076], [6.943, 3.081, 13.162], [4.7, 6.347, 13.289], [10.396, 1.003, 12.962], [7.18, 6.887, 6.224], [9.618, 8.591, 7.582], [4.721, 2.415, 11.805], [2.889, 2.609, 8.592], [0.906, 9.306, 10.043], [10.385, 3.388, 11.172], [7.176, 5.23, 9.675], [6.654, 5.325, 6.134], [10.476, 4.895, 11.794], [2.307, 5.9, 5.872], [6.117, 7.909, 5.493], [5.303, 7.772, 10.54], [0.992, 3.598, 7.066], [4.019, 4.405, 10.216], [8.722, 7.001, 5.664], [10.222, 7.5, 11.432], [6.251, 1.048, 8.64], [8.091, 9.01, 7.946], [5.187, 7.338, 12.103], [3.432, 8.661, 8.518], [2.403, 0.734, 10.874], [4.792, 7.8, 16.794], [0.709, 1.144, 8.514], [6.49, 4.196, 10.73], [4.889, 4.062, 7.646], [9.406, 6.117, 11.546], [2.571, 5.163, 8.347], [4.986, 8.916, 6.118], [1.797, 8.671, 12.607], [1.657, 0.17, 9.538], [10.23, 10.145, 12.119], [0.806, 8.001, 5.626], [0.138, 6.085, 7.291], [6.625, 2.439, 6.495], [0.844, 0.716, 14.252], [7.137, 1.062, 11.145], [7.839, 9.761, 18.916], [8.827, 2.951, 11.159], [8.627, 5.76, 10.15], [2.557, 8.323, 14.019], [2.778, 10.134, 8.511], [0.548, 8.865, 11.562], [1.266, 2.675, 8.401], [3.678, 4.028, 8.712], [6.469, 0.862, 7.015], [6.771, 8.4, 14.185], [5.025, 3.918, 11.36], [8.818, 1.358, 13.254], [7.447, 4.266, 8.275], [7.717, 10.283, 6.959], [4.834, 8.659, 7.724], [3.55, 8.438, 5.431], [6.748, 0.084, 9.933], [1.484, 5.181, 7.121], [7.299, 7.582, 7.709], [0.553, 2.308, 12.216], [7.97, 9.623, 9.43], [6.188, 4.357, 16.772], [5.354, 0.035, 6.09], [5.734, 9.402, 10.523], [2.321, 7.546, 6.053], [5.17, 5.865, 18.59], [5.698, 0.208, 16.225], [3.658, 4.345, 24.518], [6.103, 7.839, 24.565], [7.803, 0.857, 20.929], [6.423, 6.087, 22.753], [7.54, 0.839, 23.033], [10.317, 4.358, 20.627], [3.702, 6.084, 22.557], [10.33, 7.852, 20.834], [2.572, 6.18, 19.017], [8.956, 9.587, 22.556], [7.54, 4.338, 23.039], [8.91, 7.839, 24.514], [3.657, 0.84, 24.508], [2.291, 7.836, 23.035], [6.098, 0.835, 24.558], [6.53, 4.221, 19.011], [10.495, 2.569, 15.847], [2.577, 2.593, 18.994], [9.205, 9.59, 20.434], [5.238, 9.82, 18.714], [8.904, 0.841, 24.51], [5.099, 0.814, 20.761], [1.293, 4.354, 19.17], [10.204, 6.087, 24.142], [3.594, 1.905, 14.225], [2.291, 4.338, 23.039], [4.956, 9.585, 24.137], [6.422, 2.589, 22.751], [1.176, 9.588, 22.755], [4.778, 5.682, 16.534], [0.064, 6.21, 18.918], [6.102, 4.334, 24.569], [10.042, 5.722, 15.506], [8.95, 2.592, 22.557], [4.954, 6.086, 24.145], [2.288, 0.839, 23.038], [3.701, 2.595, 22.558], [9.132, 6.075, 20.413], [7.543, 7.837, 23.039], [9.212, 2.611, 20.393], [1.172, 6.086, 22.748], [10.323, 0.826, 20.586], [0.144, 9.483, 18.86], [7.826, 7.848, 20.798], [6.543, 0.89, 19.311], [8.908, 4.345, 24.515], [3.704, 9.585, 22.552], [1.171, 2.588, 22.748], [2.537, 0.746, 20.801], [2.588, 7.893, 20.962], [2.576, 4.354, 20.88], [7.824, 2.534, 18.906], [1.271, 7.793, 19.441], [3.702, 9.47, 14.204], [10.203, 9.586, 24.144], [3.99, 6.049, 20.404], [0.853, 7.835, 24.565], [0.847, 0.839, 24.566], [4.953, 2.588, 24.144], [9.79, 10.47, 16.196], [0.851, 4.335, 24.565], [7.792, 4.308, 20.844], [3.66, 7.838, 24.507], [3.967, 9.584, 20.411], [10.202, 2.588, 24.142], [1.29, 0.917, 19.102], [3.241, 6.844, 13.807], [3.964, 2.586, 20.418], [6.427, 9.586, 22.745], [8.95, 6.089, 22.556], [3.716, 4.366, 15.503], [9.522, 8.216, 14.517], [8.041, 6.751, 14.717], [4.644, 4.814, 12.684], [1.705, 0.703, 16.912], [1.573, 4.613, 17.17], [1.824, 8.365, 15.466], [5.226, 3.09, 14.555], [7.766, 5.962, 18.882], [8.114, 8.002, 16.722], [5.12, 4.324, 20.56], [5.614, 6.083, 14.612], [5.32, 2.484, 18.844], [2.679, 9.421, 18.793], [5.072, 7.817, 20.414], [0.117, 2.594, 18.849], [5.909, 0.608, 13.527], [1.0, 4.344, 15.338], [3.838, 0.595, 12.57], [8.296, 6.226, 12.707], [6.624, 7.871, 18.752], [10.178, 8.43, 16.462], [7.172, 10.256, 14.852], [3.845, 9.632, 16.713]]}, "structure_after_r2SCAN": {"cell_angstrom": [10.5, 10.5, 30.0], "elements": "Si Si O O Si O O Si O Si Si Si O O O O Si Si O O O O Si O O O O O Si O Si O O O O O Si O Si O Si O O O O O O O O O Si O Si Si Si Si O Si O O O O O Si Si O O O O O O Si O O O O O O Hf O O O O O Hf O O Hf O Hf O O Hf O O O Hf Hf O Hf Hf O O Hf O O O O Hf Hf O Hf Hf Hf O O O O Hf O O O O O O O Hf O Hf Hf O O Hf O O O O Hf Hf Hf O Hf O O O O Po O O O O Ce O O O O O O O O O Po Ce O Ce Po Po Ce", "tags": "100111101110010111010010101001011010100111000111111010001110000100111010112212212112222221111121121222211212222121211112221111112122212121211122111111111111111111111111", "positions_angstrom": [[7.819, 2.18, 12.093], [10.06, 7.42, 6.53], [2.42, 7.739, 7.668], [3.774, 7.922, 9.918], [0.674, 0.941, 15.456], [0.548, 3.463, 9.652], [6.144, 6.556, 9.764], [6.4, 3.985, 7.076], [6.921, 2.984, 13.154], [4.57, 6.252, 13.199], [10.454, 1.01, 12.7], [7.18, 6.887, 6.224], [9.618, 8.591, 7.582], [4.662, 2.325, 11.623], [2.889, 2.609, 8.592], [0.87, 9.218, 9.873], [10.347, 3.474, 11.089], [7.137, 5.204, 9.651], [6.654, 5.325, 6.134], [10.412, 4.961, 11.762], [2.307, 5.9, 5.872], [6.117, 7.909, 5.493], [5.284, 7.742, 10.513], [0.992, 3.598, 7.066], [4.02, 4.425, 10.211], [8.722, 7.001, 5.664], [10.047, 7.533, 11.298], [6.251, 1.048, 8.64], [8.091, 9.01, 7.946], [5.09, 7.259, 12.047], [3.432, 8.661, 8.518], [2.247, 0.67, 10.876], [4.662, 7.887, 16.448], [0.709, 1.144, 8.514], [6.476, 4.171, 10.725], [4.889, 4.062, 7.646], [9.298, 6.131, 11.423], [2.571, 5.163, 8.347], [4.986, 8.916, 6.118], [1.672, 8.578, 12.436], [1.609, 0.127, 9.492], [10.166, 10.175, 11.859], [0.806, 8.001, 5.626], [0.138, 6.085, 7.291], [6.625, 2.439, 6.495], [1.021, 0.614, 13.871], [7.185, 1.068, 11.079], [8.291, 9.776, 18.366], [8.803, 3.01, 11.088], [8.624, 5.714, 10.01], [2.429, 8.179, 13.814], [2.778, 10.134, 8.511], [0.453, 8.838, 11.382], [1.266, 2.675, 8.401], [3.678, 4.028, 8.712], [6.469, 0.862, 7.015], [6.745, 8.403, 13.918], [5.007, 3.858, 11.348], [8.9, 1.378, 13.114], [7.447, 4.266, 8.275], [7.717, 10.283, 6.959], [4.834, 8.659, 7.724], [3.55, 8.438, 5.431], [6.746, 0.066, 9.916], [1.484, 5.181, 7.121], [7.299, 7.582, 7.709], [0.562, 2.408, 12.107], [7.98, 9.616, 9.428], [6.239, 4.448, 16.418], [5.354, 0.035, 6.09], [5.745, 9.367, 10.499], [2.321, 7.546, 6.053], [5.731, 6.004, 18.234], [6.142, 0.619, 15.963], [4.059, 4.328, 23.94], [6.504, 7.822, 23.988], [8.197, 0.875, 20.334], [6.824, 6.07, 22.176], [7.941, 0.822, 22.456], [10.714, 4.308, 20.055], [4.103, 6.067, 21.98], [10.77, 7.836, 20.223], [3.229, 6.12, 18.097], [9.358, 9.57, 21.979], [7.941, 4.321, 22.462], [9.312, 7.822, 23.937], [4.058, 0.823, 23.931], [2.692, 7.819, 22.458], [6.499, 0.818, 23.981], [6.962, 4.243, 18.516], [10.526, 2.438, 15.407], [2.984, 2.553, 18.412], [9.618, 9.567, 19.883], [5.643, 9.806, 18.174], [9.305, 0.824, 23.932], [5.52, 0.823, 20.17], [1.645, 4.254, 18.57], [10.606, 6.07, 23.565], [3.773, 1.644, 14.358], [2.692, 4.321, 22.462], [5.357, 9.568, 23.56], [6.823, 2.572, 22.174], [1.578, 9.571, 22.178], [4.607, 5.78, 16.484], [0.594, 6.166, 18.41], [6.503, 4.317, 23.992], [9.804, 5.435, 15.096], [9.351, 2.575, 21.98], [5.354, 6.069, 23.568], [2.689, 0.822, 22.46], [4.102, 2.578, 21.981], [9.587, 6.05, 19.862], [7.944, 7.82, 22.461], [9.576, 2.574, 19.838], [1.573, 6.07, 22.171], [10.728, 0.791, 20.065], [0.573, 9.439, 18.304], [8.252, 7.83, 20.242], [6.954, 0.893, 18.681], [9.31, 4.328, 23.938], [4.105, 9.568, 21.975], [1.572, 2.571, 22.17], [2.955, 0.755, 20.269], [2.979, 7.768, 20.324], [2.96, 4.422, 20.25], [8.226, 2.551, 18.304], [1.705, 7.778, 18.806], [3.615, 9.271, 14.034], [10.604, 9.57, 23.567], [4.381, 6.052, 19.854], [1.254, 7.818, 23.988], [1.248, 0.822, 23.989], [5.354, 2.571, 23.566], [9.95, 10.382, 15.803], [1.252, 4.318, 23.988], [8.196, 4.278, 20.292], [4.061, 7.821, 23.93], [4.402, 9.609, 19.88], [10.603, 2.571, 23.564], [1.677, 0.866, 18.617], [3.034, 6.665, 13.608], [4.374, 2.579, 19.85], [6.828, 9.569, 22.168], [9.351, 6.072, 21.979], [3.861, 4.238, 15.448], [9.472, 8.066, 14.167], [7.845, 6.709, 14.452], [4.634, 4.706, 12.689], [1.906, 0.672, 16.459], [1.557, 4.58, 16.594], [1.634, 8.216, 15.224], [5.389, 2.96, 14.881], [8.286, 5.922, 18.321], [7.991, 8.063, 16.311], [5.513, 4.32, 20.021], [5.434, 6.227, 14.561], [5.712, 2.504, 18.28], [3.075, 9.514, 18.277], [5.454, 7.855, 19.979], [0.501, 2.532, 18.316], [5.92, 0.379, 13.254], [0.84, 4.254, 14.841], [3.804, 0.6, 12.523], [8.084, 6.202, 12.472], [7.008, 7.876, 18.323], [10.151, 8.352, 16.057], [7.348, 10.244, 14.463], [4.143, 9.845, 16.26]]}, "run_times": ["melt and quench of 2 cells with the learned potential PET-MAD, 64 runs (168 atoms): 2,161 to 6,933 s each on 4 vCPUs (AMD EPYC, Intel Xeon).", "r²SCAN relaxation, 127 runs (168 atoms): 713 to 6,654 s each on 16 vCPUs (AMD EPYC, Intel Xeon).", "HSE06 single point, 4 runs (168 atoms): 959 to 1,657 s each on 16 vCPUs (AMD EPYC, Intel Xeon).", "r²SCAN relaxation, with no result as it passed its time limit: 21,604 s on 16 vCPUs (Intel Xeon)."]}